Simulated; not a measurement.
{"formula": "Na2AgIrF8", "space_group": "P2/m", "property": "effective masses", "method": {"name": "r²SCAN without spin–orbit coupling or phonons, as the bare bands' conductivity masses, averaged over each edge's carriers at 300 K", "program": "The DFT code and BoltzTraP2 26.3.1"}, "notes": ["A carrier's mass is the harmonic mean over directions.", "The distance to the next band is the least at one k-point, among the states within 0.1 eV of the edge.", "Spin–orbit coupling on its heavy atoms can change the masses markedly.", "The moments are held in their order, which a real crystal may have lost at 300 K. Another order, even of nearly the same energy, can halve or double a heavy mass.", "Values are capped at 50 mₑ. A heavier mass is only rough, and the interpolation's noise can make it far too light.", "The remaining notes are on the crystal's structure and ground state.", "The magnetic orders were compared without spin–orbit coupling, which is strong on Ir, and can change which is lowest.", "r²SCAN can choose the wrong magnetic order, or give one to a crystal that really has none."], "caution": "Some of these results are doubtful; see the notes after them.", "values": {"electron_mass_mₑ": 17, "electron_masses_by_direction_mₑ": {"along b": 9.1, "along a": 15, "normal to the ab plane": "over 50"}, "electron_density_of_states_mass_mₑ": 17, "effective_density_of_conduction_states_at_300_K_per_cm3": 1.7e+21, "distance_to_the_next_conduction_band_of_its_spin_eV": 0.0, "hole_mass_mₑ": "over 50", "hole_masses_by_direction_mₑ": {"along a": 30, "along b": "over 50", "normal to the ab plane": "over 50"}, "hole_density_of_states_mass_mₑ": 21, "effective_density_of_valence_states_at_300_K_per_cm3": 2.5e+21, "distance_to_the_next_valence_band_of_its_spin_eV": 0.09}, "structure": {"cell": {"a": 4.91, "b": 7.075, "c": 4.923, "beta": 92.19}, "sites": [["Na", "2i", 0, 0.2453, 0], ["Ag", "1g", 0.5, 0, 0.5], ["Ir", "1h", 0.5, 0.5, 0.5], ["F", "2m", 0.2064, 0, 0.201], ["F", "2n", 0.223, 0.5, 0.2129], ["F", "4o", 0.3159, 0.2937, 0.6752]], "relaxed_in": "r²SCAN", "starting_structure": "a calculated one from the Alexandria database"}, "ground_state": {"method": "r²SCAN", "program": "dft", "energy_above_hull_meV_per_atom": 15, "magnetic_order": "antiferromagnetic"}, "notes_on_the_results": {"notes": ["Electrons: 9.11 mₑ along b, 14.7 along a and 960 normal to the ab plane, with a harmonic mean of 16.8. Their density-of-states mass, with all bands and valleys, is 16.7 mₑ. At the edge's own wavevector, the next band of its spin lies 0.03 eV higher. Among the states within 0.1 eV of the edge, that vertical distance falls to zero.", "Holes: 30.2 mₑ along a, 230 along b and 1700 normal to the ab plane, with a harmonic mean of 79. Their density-of-states mass, with all bands and valleys, is 21.3 mₑ. At the edge's own wavevector, the next band of its spin lies 0.20 eV lower. Among the states within 0.1 eV of the edge, that vertical distance falls to about 0.09 eV.", "HSE06 puts a band edge in another valley, so the masses may differ from these.", "The gap of these bands, 0.46 eV, is well under HSE06's, 1.76, so their edges may be other states than the real ones, or have other shapes.", "The magnetic cell is twice as large as the crystal's primitive cell. That folds the bands, so the next band can be the same one, brought from another wavevector.", "The remaining notes are on the crystal's structure and ground state.", "The crystal's structure is within 0.1 Å of space group Cmmm.", "Without a U, the gap in r²SCAN of a compound with moments on an open d shell can be several times too narrow."], "on_the_method": {"known_error": "We have no test on magnets or on bands as narrow as its electrons' and holes', whose masses depend strongly on the functional, and whose real carriers often hop as small polarons."}}, "run_times": {"this_property": ["r²SCAN single point with band energies, 6 runs (24 atoms, 108 k-points, spin-polarised): from 17 s (bands at 1 k-point) to 95 s (bands at 320 k-points) on 16 vCPUs (Intel Xeon), summing to 5.9 min.", "BoltzTraP2, band interpolation and Boltzmann transport (24 atoms, 12 bands, 553 irreducible k-points): 10 s on 4 vCPUs (Intel Xeon).", "Together these used 95 vCPU-minutes."]}}